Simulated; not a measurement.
{"formula": "Y2Rh2Si", "space_group": "C2/c", "property": "relaxed structure and formation energy", "method": {"name": "r²SCAN", "program": "dft", "known_error": "On alloys and other crystals with few anions or none in our tests, it missed measured formation enthalpies by 0.05 eV per atom and volumes by 1.5% on average. Its competing phases and elements may have used any of our builds. Put on one zero, their energies agreed within 0.13 meV per atom in nine of ten, but about one magnetic run in fifty ended in another state."}, "notes": ["A learned potential took the relaxation's first steps, and DFT finished it. No distortion of lower symmetry was looked for, except any that an order of spins or orbitals brings, so the crystal may be unstable against one.", "The hull is built from a list of measured and predicted phases of these elements, in the same method. Most of those were relaxed by a learned potential and then loosely by DFT, which in a few left the potential's cell as it was.", "In our tests the cohesive energies of 22 transition metals missed by 0.4 eV per atom on average, and a compound carries its elements' errors in proportion.", "The states at the Fermi level are averaged over about 0.1 eV.", "The formation energy is relative to hcp Y (ferromagnetic in r²SCAN, unlike the real metal; the moments lower that metal by about 40 meV per Y atom), fcc Rh and diamond Si.", "Our list of phases has no other structure of this formula, so none was compared."], "structure": {"cell": {"a": 9.87, "b": 5.412, "c": 7.47, "beta": 102.77}, "sites": [["Y", "8f", 0.1489, 0.1375, 0.1491], ["Rh", "8f", 0.1268, 0.3698, 0.5046], ["Si", "4e", 0, 0.6259, 0.25]], "relaxed_in": "r²SCAN", "before_relaxation": {"source": "a calculated one from the Alexandria database", "space_group": "C2/c", "cell": {"a": 9.929, "b": 5.48, "c": 7.437, "beta": 102.79}, "sites": [["Y", "8f", 0.148, 0.1352, 0.1494], ["Rh", "8f", 0.1277, 0.3725, 0.503], ["Si", "4e", 0, 0.6328, 0.25]]}}, "values": {"formation_energy_eV_per_atom": -0.99, "energy_above_hull_meV_per_atom": 45, "cohesive_energy_eV_per_atom": 5.75, "band_gap_eV": 0.0, "states_at_fermi_level_per_eV_per_atom": 0.65, "unenhanced_sommerfeld_coefficient_mJ_per_K2_per_mol_of_atoms": 1.54, "density_g_per_cm3": 7.03, "volume_Å3_per_atom": 19.46, "magnetic_order": "none", "dimensions_of_bonding": 3, "is_polar": false, "nearest_neighbours_Å": {"Rh–Si": 2.44, "Y–Rh": 2.87}, "neighbours": {"Y": "6 Rh at 2.87 to 3.07 Å, 4 Si at 3.19 to 3.38 Å and 5 Y (2 at 3.50, 1 at 3.52 and 2 at 3.59 Å)", "Rh": "2 Si at 2.44 and 2.46 Å (109° apart), 2 Rh at 2.77 and 2.86 Å and 6 Y at 2.87 to 3.07 Å", "Si": "4 Rh (2 at 2.44 and 2 at 2.46 Å) and 8 Y at 3.19 to 3.38 Å [distorted icosahedron]"}, "shortest_distances_of_other_pairs_Å": {"Si–Si": 3.98}, "lowest_mixture_of_other_formulas": [{"formula": "Y3Rh3Si2", "space_group": "Pnma", "share_of_atoms": 0.8, "formation_energy_eV_per_atom": -1.075, "structure_is_by_analogy": true}, {"formula": "YRh", "space_group": "Pm-3m", "share_of_atoms": 0.2, "formation_energy_eV_per_atom": -0.874, "structure_is_from": "the Materials Project"}], "energy_above_that_mixture_meV_per_atom": 45}, "notes_on_the_results": {"notes": ["The relaxed crystal is itself among the listed phases, one from Alexandria.", "No lower state came from starting with parallel or opposed spins."]}, "run_times": {"relaxation_and_ground_state": ["The learned potential PET-MAD, first guess at the structure, which DFT may not use (10 atoms): 19 s on 4 vCPUs (AMD EPYC).", "r²SCAN single point, 2 runs (10 atoms): 12 s (192 k-points, light settings) and 18 s (64 k-points, spin-polarised) on 4 vCPUs (AMD EPYC).", "r²SCAN single point, 9 runs: from 10 s (10 atoms, 192 k-points, spin-polarised, light settings) to 24 s (20 atoms, 96 k-points, spin-polarised, light settings) on 16 vCPUs (AMD EPYC), summing to 2.1 min.", "r²SCAN relaxation (10 atoms, 200 k-points, 7 steps): 26 s on 16 vCPUs (AMD EPYC).", "r²SCAN single point with band energies (10 atoms, 240 k-points, bands at 320 k-points): 17 s on 16 vCPUs (AMD EPYC).", "Together these used 48 vCPU-minutes."]}}